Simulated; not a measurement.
{"formula": "Na2CdHfO4", "space_group": "P2/m", "property": "spin–orbit splittings at the band edges", "method": {"name": "r²SCAN with spin–orbit coupling", "program": "dft", "known_error": "In our tests on 11 semiconductors with no atom heavier than tellurium, r²SCAN's split-off energies were typically 5% under the measured ones (in Carrier and Wei, arXiv:cond-mat/0403409), while its gaps are usually too narrow, and its spin splittings have had only one test against measurement (Sakano et al., arXiv:1205.3005)."}, "notes": ["The bands, and so the gap, were made self-consistent with spin–orbit coupling, with no atom moved.", "The crystal has an inversion, which with time reversal keeps every level twofold, so no band's spins are split.", "Coordinates of k are in the reciprocal axes of the conventional cell.", "The remaining notes are on the crystal's structure and ground state.", "The gap in r²SCAN is typically 20 to 30% too narrow, by our tests."], "values": {"r²SCAN_gap_without_the_coupling_eV": 2.93, "r²SCAN_gap_with_the_coupling_eV": 2.93, "valence_top_at": "zone-boundary point k = (0.5, 0, 0)", "conduction_bottom_at": "Γ", "valence_spin_splitting_meV": 0, "valence_spin_splitting_coefficient_α_eV_Å": 0, "conduction_spin_splitting_meV": 0, "conduction_spin_splitting_coefficient_α_eV_Å": 0}, "structure": {"cell": {"a": 5.754, "b": 3.225, "c": 5.801, "beta": 110.26}, "sites": [["Na", "1a", 0, 0, 0], ["Na", "1e", 0.5, 0.5, 0], ["Cd", "1f", 0, 0.5, 0.5], ["Hf", "1g", 0.5, 0, 0.5], ["O", "2m", 0.2704, 0, 0.7105], ["O", "2n", 0.2911, 0.5, 0.2847]], "relaxed_in": "r²SCAN", "starting_structure": "a calculated one from the Alexandria database"}, "ground_state": {"method": "r²SCAN", "program": "dft", "energy_above_hull_meV_per_atom": 52, "magnetic_order": "none"}, "notes_on_the_results": {"notes": ["Without the coupling, neither edge is a threefold level that lies clear of the other bands, so no split-off energy is given."]}, "run_times": {"this_property": ["r²SCAN+SOC single point with band energies (8 atoms, 96 k-points, with a search for the band edges over many further k-points): 16 s on 16 vCPUs (Intel Xeon)."]}}